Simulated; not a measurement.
{"formula": "YGa2", "space_group": "P6/mmm", "property": "relaxed structure and ground state", "method": {"name": "rVV10", "program": "VASP 6.6.1", "in_general": "The crystal is relaxed with density functional theory in VASP, a plane-wave PAW code, using rVV10, a nonlocal van der Waals functional, with spin. DFT starts from a learned potential's guess (PET-MAD or PET-OMat) where that lies near the starting structure, and from the starting structure too where the guess goes far. A few collinear magnetic orders are tried wherever a moment survives, and the relaxation keeps the starting symmetry unless such an order lowers it. All this is at 0 K, for perfectly ordered crystals, without zero-point energy, spin–orbit coupling or a Hubbard U. VASP gives the energies, forces and stresses, and our own optimiser moves the atoms and the cell, with the stress corrected for the finite cutoff."}, "values": {"volume_Å3_per_atom": 21.39, "density_g_per_cm3": 5.91, "formation_energy_eV_per_atom": -0.597, "band_gap_eV": 0.0, "magnetic_order": "none"}, "structure": {"cell": {"a": 4.242, "c": 4.117}, "sites": [["Y", "1a", 0, 0, 0], ["Ga", "2d", "1/3", "2/3", 0.5]], "relaxed_in": "rVV10", "starting_structure": "a measured one from the Crystallography Open Database", "before_relaxation": {"space_group": "P6/mmm", "cell": {"a": 4.217, "c": 4.111}, "sites": [["Y", "1a", 0, 0, 0], ["Ga", "2d", "1/3", "2/3", 0.5]]}}, "measured": ["Measured at an unlisted temperature: a = 4.217 Å and c = 4.111 Å (Yatsenko et al., Journal of the Less-Common Metals 64, 185, 1979; COD 1523117). The relaxed volume is 1.3% larger."], "notes_on_the_results": {"notes": ["Relaxed YGa₂: space group P6/mmm, 3 atoms in the primitive cell, 21.39 Å³ per atom, 5.91 g/cm³", "Neighbours: Y has 12 Ga at 3.20 Å. Ga has 3 Ga at 2.45 Å and 6 Y at 3.20 Å.", "Formation energy: −0.597 eV per atom, from hcp Y (space group P6_3/mmc) and α-Ga (space group Cmce).", "Magnetism: no moments. No lower state came from starting with parallel spins.", "Band gap (rVV10): none, so it is a metal. The density of states at the Fermi level, averaged over about 0.1 eV, is 0.41 per eV per atom."]}, "run_times": {"this_calculation": ["VASP, rVV10 single point, 3 runs (3 atoms, light settings): from 21 s (5×5×5 k-mesh, spin-polarised) to 36 s (8×8×8 k-mesh, spin-polarised) on 16 vCPUs, summing to 85 s.", "The learned potential PET-OMat, finite-difference Hessian to precondition DFT's relaxation, 2 runs (3 atoms): 10 to 11 s each on 4 vCPUs (AMD EPYC).", "VASP, rVV10 relaxation, 2 runs (3 atoms, 4 steps): 6.6 min (7×7×7 k-mesh) and 9.8 min (13×13×13 k-mesh) on 16 vCPUs (Intel Xeon).", "VASP, rVV10 single point with band energies (3 atoms, 810 k-points, bands at 162 k-points): 86 s on 16 vCPUs (Intel Xeon).", "Together these used 5.2 vCPU-hours."]}}